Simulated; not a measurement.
{"formula": "C10H6N2O2", "space_group": "P-1", "property": "Bader charges", "method": {"name": "r²SCAN+rVV10, with Bader's analysis of the density", "program": "our DFT code", "known_error": "In our tests on over 100 crystals, our DFT code's and VASP's mean charges of an element differed by 0.01 e in the median, and by about 0.3 e at most, in perchlorates, where our DFT code's match a calculation with all the electrons."}, "notes": ["Sites are numbered by element in the order of the structure's list, and are given only where an element's atoms differ by 0.05 e or more.", "A Bader charge is not an oxidation state: in a salt it's usually smaller, and in an alloy it also counts how the atoms share the space.", "Our own script averages the atoms' charges, and gives any maximum of the density on a bond between two like atoms of a non-metal or metalloid to those atoms.", "The remaining notes are on the crystal's structure and ground state.", "In a crystal of molecules, the gap in r²SCAN+rVV10 was typically 35 to 45% narrower than by G₀W₀ in our tests."], "structure": {"cell": {"a": 7.291, "b": 8.182, "c": 8.199, "alpha": 68.25, "beta": 67.4, "gamma": 73.56}, "sites": [["C", "2i", 0.0049, 0.01, 0.2496], ["C", "2i", 0.1226, 0.1147, 0.623], ["C", "2i", 0.1691, 0.9854, 0.1025], ["C", "2i", 0.2098, 0.3138, -0.0085], ["C", "2i", 0.2404, 0.8199, 0.0623], ["C", "2i", 0.2399, 0.3644, 0.5124], ["C", "2i", 0.2453, 0.531, 0.5212], ["C", "2i", 0.2813, 0.1317, 0.9663], ["C", "2i", 0.2821, 0.1049, 0.4646], ["C", "2i", 0.357, 0.2667, 0.3925], ["H", "2i", 0.0397, 0.8612, 0.7251], ["H", "2i", 0.0612, 0.3647, -0.0274], ["H", "2i", 0.1946, 0.3127, 0.1296], ["H", "2i", 0.3155, 0.4017, 0.8902], ["H", "2i", 0.3379, -0.0066, 0.4085], ["H", "2i", 0.4802, 0.3076, 0.2688], ["O", "2i", 0.0959, 0.2745, 0.6523], ["O", "2i", 0.4221, 0.1022, 0.8335], ["N", "2i", 0.2458, 0.6672, 0.5341], ["N", "2i", 0.3003, 0.6875, 0.0241]], "relaxed_in": "r²SCAN+rVV10", "starting_structure": "a measured one from the Crystallography Open Database"}, "values": {"mean_charges_e": {"C": 0.41, "H": 0.11, "O": -1.16, "N": -1.25}, "charges_of_unlike_sites_e": {"C1": 0.02, "C2": 0.46, "C3": 0.1, "C4": -0.06, "C5": 0.96, "C6": 0.59, "C7": 0.97, "C8": 1.05, "C9": 0.01, "C10": 0.05, "H1": 0.14, "H2": 0.06, "H3": 0.05, "H4": 0.08, "H5": 0.18, "H6": 0.17, "O1": -1.13, "O2": -1.19}, "mean_basin_volumes_Å3": {"C": 9.6, "H": 6.0, "O": 14.7, "N": 22.5}}, "ground_state": {"method": "r²SCAN+rVV10", "program": "our DFT code", "energy_above_hull_meV_per_atom": 382, "magnetic_order": "none"}, "notes_on_the_results": {"notes": ["The remaining notes are on the crystal's structure and ground state.", "Its volume ends 7% smaller than in the measured structure from which it began. The calculation leaves out thermal and zero-point expansion."]}, "run_times": {"this_property": ["Our DFT code, r²SCAN+rVV10 single point with Bader charges (40 atoms, 100 k-points): 40 s on 16 vCPUs (Intel Xeon)."]}}